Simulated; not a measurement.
{"formula": "CaSiN2", "space_group": "Pbca", "property": "orbital make-up of the electronic states", "method": {"name": "r²SCAN, with Löwdin's projections of the states", "program": "our DFT code", "known_error": "In our tests on 61 crystals, our DFT code and VASP agreed within 0.05 eV on a centre and 1 point on a share nine times in ten, but another choice of orbitals often changes a share by 10 to 60% of itself, and typically moves a centre by 0.1 eV, or by 0.3 for an early metal's d and 0.7 for a metal's p."}, "notes": ["Our DFT code projects the states on free atoms' orbitals, made orthogonal by Löwdin's method, and our own script averages over energy, so counts and shares are approximate.", "A shell's centre is the mean energy of the middle 80% of its filled states, over all its element's atoms, and its marks are the means around their 10% and 90% points. Its count includes its share of the bonds, so a formally empty shell has one too.", "What a shell has below the lowest energy that is counted, as in the 2s bands of N, O and F, is left out, so its count can be short.", "Energies are from the valence-band top, and states are counted down to −12 eV. A shell may have gaps between its marks, so its centre is a mean and needn't be a level. Weight in a distant band can pull a mark far out, and the centre too.", "The shares of the highest filled and the lowest empty state are means over any states that are degenerate with them. Those within 0.3 eV can differ, since a flatter band nearby can outweigh that state.", "The rest of the states lies in shells that aren't named, such as most elements' outer s, or in no orbital, as between the atoms. Most metals' empty p shells aren't projected on, so their neighbours' counts and shares take in part of that weight.", "The empty d shell of Ca is projected on for the shares, and not for the counts.", "The d shell of Ca is wide enough to take in part of the neighbours' states, so its weight in the filled states can be too high.", "The remaining notes are on the crystal's structure and ground state.", "A real form can lie above another if it is made at high pressure or temperature. DFT can also misrank two forms, as r²SCAN puts rutile above anatase, and hcp Co above bcc.", "The gap in r²SCAN is typically 20 to 30% too narrow, by our tests."], "structure": {"cell": {"a": 5.121, "b": 10.196, "c": 14.788}, "sites": [["Ca", "8c", 0.1521, 0.2257, 0.1875], ["Ca", "8c", 0.241, 0.509, 0.5651], ["Si", "8c", 0.1837, 0.23, 0.4373], ["Si", "8c", 0.2272, 0.5163, 0.812], ["N", "8c", 0.0949, 0.5232, 0.2156], ["N", "8c", 0.1486, 0.7231, 0.0354], ["N", "8c", 0.1953, 0.5732, 0.4091], ["N", "8c", 0.2234, 0.1799, 0.8382]], "relaxed_in": "r²SCAN", "starting_structure": "a measured one from the Crystallography Open Database"}, "values": {"filled_shells": {"Si 3p": {"electrons_per_atom": 1.2, "centre_eV": -4.3, "lower_mark_eV": -6.3, "upper_mark_eV": -1.9}, "N 2p": {"electrons_per_atom": 4.7, "centre_eV": -2.36, "lower_mark_eV": -5.9, "upper_mark_eV": -0.5}}, "shares_within_0.3_eV_of_the_valence_band_top_percent": {"N 2p": 88, "Ca 3d": 8, "Si 3p": 1, "the rest": 4}, "shares_within_0.3_eV_of_the_conduction_band_bottom_percent": {"Ca 3d": 76, "Si 3p": 5, "N 2p": 4, "the rest": 15}, "shares_of_the_highest_filled_state_percent": {"N 2p": 90, "Ca 3d": 5, "Si 3p": 1, "the rest": 4}, "shares_of_the_lowest_empty_state_percent": {"Ca 3d": 73, "Si 3p": 9, "N 2p": 3, "the rest": 16}}, "ground_state": {"method": "r²SCAN", "program": "our DFT code", "energy_above_hull_meV_per_atom": 14, "magnetic_order": "none"}, "notes_on_the_results": {"notes": ["The remaining notes are on the crystal's structure and ground state.", "The crystal lies 14 meV per atom above another structure of this formula, one from our own calculations in space group P2_12_12_1."]}, "run_times": {"this_property": ["Our DFT code, r²SCAN single point with density of states, 2 runs (64 atoms, 45 k-points, 264-point k-mesh for the density of states): 2.5 to 2.9 min each on 16 vCPUs (AMD EPYC).", "Of these, the runs added for the analysis of the shells (methods run: r²SCAN) used 41 vCPU-minutes.", "Of these, the runs added for the analysis of the band edges (methods run: r²SCAN) used 46 vCPU-minutes.", "A calculation may also rest on runs that weren't added for it."]}}